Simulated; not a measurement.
{"formula": "CaAu2Bi", "space_group": "Fm-3m", "property": "optical response and colour of a metal", "method": {"name": "r²SCAN", "program": "dft", "known_error": "In our tests on 21 metals, its reflectance near 633 nm missed the measured one by 4 percentage points in the median, but by 19 to 28 in copper, TiN and AuAl₂, and in an earlier test by 38 in VN."}, "notes": ["The spectrum is that of independent particles, without local fields or spin–orbit coupling. The free electrons' damping isn't calculated, but taken as 0.1 eV. The transitions between bands are smeared by 0.1 eV, and their lifetimes, which would smooth peaks and dips, are left out.", "A reflectance is a flat surface's at normal incidence, and the colour is that of its mirror reflection in daylight. They and ε are means over polarisations. The film is free-standing and has that mean ε, and the sunlight is AM1.5G. The sphere is far smaller than the wavelength, and a value for a range is a mean over photon energy. The dip is the lowest clear local minimum from 390 to 750 nm, and its place is only rough.", "r²SCAN puts the filled d bands of Au too high, so any transitions from them begin too low, in a true metal by some tenths of an eV.", "The lowest plasmon is taken as the first energy at which ε₁ rises through zero with an ε₂ under 2, or under 5 if that zero is sharp. The strongest peak of energy loss can lie far higher. Over 8 eV ε₁ often grazes zero, so the plasmon can be many eV wide, and another zero could have counted. Its energy hasn't been tested against measurement."], "structure": {"cell": {"a": 7.174}, "sites": [["Ca", "4a", 0, 0, 0], ["Au", "8c", 0.25, 0.25, 0.25], ["Bi", "4b", 0.5, 0.5, 0.5]], "relaxed_in": "r²SCAN", "starting_structure": "a calculated one from the Alexandria database"}, "values": {"unscreened_plasma_energy_of_free_electrons_eV": 6.29, "lowest_plasmon_eV": 11.9, "interband_onset_eV": null, "reflectance_percent": {"450 nm": 63, "550 nm": 58, "633 nm": 67, "650 nm": 69}, "permittivity_at_633_nm": {"ε1": -11, "ε2": 14}, "dip_in_reflectance": {"wavelength_nm": 510, "reflectance_percent": 55}, "interband_ε2": {"0.5 eV": 43, "0.75 eV": 28, "1 eV": 28, "1.25 eV": 29, "1.5 eV": 24, "2 eV": 13, "3 eV": 7.5, "5 eV": 6.7}, "plasmonic_quality_−ε1/ε2_at_633_nm": 0.79, "colour_CIELAB": {"L*": 82, "a*": 6, "b*": -1, "C*": 7}, "sunlight_absorbed_by_an_opaque_piece_percent": 32, "daylight_through_a_10_nm_film_percent": 31, "absorption_of_a_small_sphere_in_water_um2_per_um3": {"400 to 700 nm": 22, "700 to 1350 nm": 4.4}, "mean_interband_ε2_from_800_to_2500_nm": 29}, "ground_state": {"method": "r²SCAN", "program": "dft", "energy_above_hull_meV_per_atom": 111, "magnetic_order": "none"}, "notes_on_the_results": {"notes": ["The mean ε₁ first rises through zero at 4.22 eV, but with an ε₂ of 6.9 that is too damped to count as a plasmon. The lowest zero that is sharp, or has little loss, is the plasmon at 11.90 eV.", "Up to 8 eV, the mean ε₂ of the transitions between bands has a local peak of 8.1 at 4.5 eV. It is already over 1 at 0.3 eV, the lowest energy that is looked at, so no onset is given. A clear window, in which it stays under 1 just above the plasmon, is looked for only where the plasmon lies under 5 eV.", "The absorption of a small sphere of it in water has no strong, clear peak between 0.5 and 5 eV, but rises to 74 μm² per μm³ by 5 eV. The sphere's plasmon needs ε₁ near −3.5 and a small ε₂."]}, "run_times": {"this_property": ["r²SCAN single point with independent-particle optics (4 atoms, 9×9×9 k-mesh, 64 bands, k·p interpolation between the k-points): 25 s on 4 vCPUs (AMD EPYC)."]}}